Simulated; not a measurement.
{"formula": "C19H13N3", "space_group": "P-1", "property": "effective masses", "method": {"name": "r²SCAN+rVV10 without spin–orbit coupling or phonons, as the bare bands' conductivity masses, averaged over each edge's carriers at 300 K", "program": "The DFT code and BoltzTraP2 26.3.1"}, "notes": ["A carrier's mass is the harmonic mean over directions.", "The distance to the next band is the least at one k-point, among the states within 0.1 eV of the edge.", "A density-of-states mass gives the effective density of states at 300 K, and can lie under the conductivity mass where a band isn't parabolic.", "Values are capped at 50 mₑ. A heavier mass is only rough, and the interpolation's noise can make it far too light.", "Coordinates of k are in the reciprocal axes of the conventional cell.", "The remaining notes are on the crystal's structure and ground state.", "In a crystal of molecules, the gap in r²SCAN+rVV10 was typically 35 to 45% narrower than by G₀W₀ in our tests."], "structure": {"cell": {"a": 6.301, "b": 7.823, "c": 14.771, "alpha": 103.61, "beta": 94.74, "gamma": 91.4}, "sites": [["C", "2i", -0.0044, 0.4114, 0.3347], ["C", "2i", 0.0828, 0.1149, 0.7625], ["C", "2i", 0.1, 0.7909, 0.5406], ["C", "2i", 0.1104, 0.2737, 0.4598], ["C", "2i", 0.1157, 0.8138, 0.2286], ["C", "2i", 0.1568, 0.3753, 0.3962], ["C", "2i", 0.2125, 0.652, 0.6648], ["C", "2i", 0.2451, 0.8127, 0.9097], ["C", "2i", 0.2594, 0.7535, 0.6027], ["C", "2i", 0.275, 0.6391, 0.9138], ["C", "2i", 0.2719, 0.2423, 0.525], ["C", "2i", 0.2803, 0.8073, 0.2972], ["C", "2i", 0.3847, 0.1012, 0.8833], ["C", "2i", 0.3722, 0.3413, 0.1359], ["C", "2i", 0.406, 0.9097, 0.8823], ["C", "2i", 0.4028, 0.1682, 0.1409], ["C", "2i", 0.4143, 0.2209, 0.5819], ["C", "2i", 0.4274, 0.7961, 0.3543], ["C", "2i", 0.4666, 0.5622, 0.8912], ["H", "2i", 0.0315, 0.4919, 0.287], ["H", "2i", 0.0972, 0.873, 0.9295], ["H", "2i", 0.1365, 0.8681, 0.4914], ["H", "2i", 0.1603, 0.0482, 0.7026], ["H", "2i", 0.151, 0.5661, 0.9375], ["H", "2i", 0.2221, 0.4009, 0.1519], ["H", "2i", 0.3181, 0.4279, 0.3974], ["H", "2i", 0.2774, 0.0926, 0.1621], ["H", "2i", 0.3375, 0.6216, 0.7127], ["H", "2i", 0.4209, 0.8045, 0.6023], ["H", "2i", 0.4161, 0.1827, 0.9544], ["H", "2i", 0.4952, 0.4293, 0.8969], ["H", "2i", 0.4988, 0.143, 0.8406], ["N", "2i", 0.0418, 0.2294, 0.912], ["N", "2i", 0.1325, 0.7445, 0.1348], ["N", "2i", 0.1734, 0.1447, 0.8506]], "relaxed_in": "r²SCAN+rVV10", "starting_structure": "a measured one from the Crystallography Open Database"}, "values": {"electron_mass_mₑ": 22, "electron_masses_by_direction_mₑ": {"at 2° from [1−10]": 9.7, "at 14° from [110]": 38, "at 5° from the normal to the ab plane": "over 50"}, "electron_density_of_states_mass_mₑ": 9.2, "effective_density_of_conduction_states_at_300_K_per_cm3": 7e+20, "conduction_bottom_at": "Γ", "distance_to_the_next_conduction_band_eV": 0.09, "hole_mass_mₑ": 7.2, "hole_masses_by_direction_mₑ": {"at 2° from [1−10]": 2.6, "at 18° from [110]": 35, "at 8° from c": "over 50"}, "hole_density_of_states_mass_mₑ": 6.7, "effective_density_of_valence_states_at_300_K_per_cm3": 4.4e+20, "valence_top_at": "zone-boundary point k = (0.5, −0.5, 0)", "distance_to_the_next_valence_band_eV": 0.2}, "ground_state": {"method": "r²SCAN+rVV10", "program": "dft", "energy_above_hull_meV_per_atom": 326, "magnetic_order": "none"}, "notes_on_the_results": {"notes": ["Electrons, whose edge lies at Γ: 9.74 mₑ at 2° from [1−10], 38.2 at 14° from [110] and 190 at 5° from the normal to the ab plane, with a harmonic mean of 22.4. Their density-of-states mass, with all bands and valleys, is 9.23 mₑ. At the edge's own wavevector, the next band lies 0.14 eV higher. Among the states within 0.1 eV of the edge, that vertical distance falls to about 0.09 eV.", "Holes, whose edge lies at the zone-boundary point k = (0.5, −0.5, 0): 2.65 mₑ at 2° from [1−10], 35.3 at 18° from [110] and 120 at 8° from c, with a harmonic mean of 7.24. Their density-of-states mass, with all bands and valleys, is 6.70 mₑ. At the edge's own wavevector, the next band lies 0.35 eV lower. Among the states within 0.1 eV of the edge, that vertical distance falls to about 0.20 eV.", "The remaining notes are on the crystal's structure and ground state.", "Its volume ends 6% smaller than in the measured structure from which it began. The calculation leaves out thermal and zero-point expansion."], "on_the_method": {"known_error": "We have no test on crystals of molecules or on bands as narrow as its electrons' and holes', whose masses depend strongly on the functional, and whose real carriers often hop as small polarons."}}, "run_times": {"this_property": ["r²SCAN+rVV10 single point with band energies, 4 runs (70 atoms, 18 k-points): from 24 s (bands at 51 k-points) to 70 s (bands at 320 k-points) on 16 vCPUs, summing to 3.2 min.", "BoltzTraP2, band interpolation and Boltzmann transport (70 atoms, 7 bands, 242 irreducible k-points): 3 s on 4 vCPUs (AMD EPYC).", "Together these used 52 vCPU-minutes."]}}